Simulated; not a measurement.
{"fragment": "Al(N(CH3)2)3", "formula": "AlC6H18N3", "covered_by": "Al*, 29 in the cell, or 15.9 a nm²", "face": "θ-CuAl₂(001)", "about": "Part of a network of reactions for the thermal atomic layer deposition of CuAl2 on itself. The slab was cut from the crystal at rev-vdW-DF2's lattice (a = 6.044, c = 4.870 Å), and is 7.1 Å thick, with its lowest 55% of atoms held and Al outermost. In rev-vdW-DF2 it had the lowest surface energy of 29 endings of 9 low-index faces that aren't polar, each in its smallest cell, at chemical potentials midway between those of the film's equilibria with its two neighbouring solids. In rev-vdW-DF2's tests of this slab with Cl, CO and an adatom, a finer k-mesh than the energies' moved an energy of adsorption by up to 0.07 eV (5.8%), a wider cell (where the site was the same) by 0.02 eV (1.8%), and more held layers by 0.10 eV (8.0%), where the percentages are of those energies' mean size. The film is taken to be this form of the crystal, though it may grow in another, or be amorphous.", "method": "Plane-wave PAW DFT in our DFT code. rev-vdW-DF2 made the structures and vibrations, from starts that learned potentials proposed, and r²SCAN+rVV10, optB88-vdW and RPBE are single points on those structures. optB88-vdW is close kin to rev-vdW-DF2, so their agreement shows little. RPBE has no dispersion, so it binds large fragments too weakly, to the slab and to each other. A star marks what is adsorbed. Energies are electronic, with no zero-point energy unless they say so. PET-MAD ran with D3 dispersion. The slab is Al80Cu30, with its lowest 60 atoms held, in a cell of 1.83 nm² by 30 Å, with a dipole correction. Its k-mesh is 2×2 shifted for structures and 3×3 for energies, which are extrapolated from a Gaussian smearing of 0.2 eV. Each energy had a search for lower electronic states. rev-vdW-DF2's also tested for a magnet, and the other methods have spin only where it found one. In a bond or a structure the slab's atoms are marked (s) and the layer's (l), and z is from the slab's highest atom under the layer alone. Atoms count as bonded within 1.22 times the sum of their covalent radii plus 0.1 Å, and hollows of different stacking aren't told apart. Wavenumbers are with the slab held still, so by the reduced mass the stretch of a bond to one of its atoms is too low, by up to about half where that atom is much the lighter. The layer is held still too, so the stretch of a heavy atom's bond to one of its light atoms can be several times too low. The layer serves as the surface. Its atoms stay near their places in the lowest arrangement found in which all touch the slab, and none of the slab's moves by over about 1.8 Å. Each energy is taken against that layer alone. Whatever the equation names is added to the whole layer. Whether such a layer would form, or last at a process's temperature, isn't tested here.", "the_layer_alone_in_rev-vdW-DF2": {"copies_by_their_bonds": {"Al to 4 Al and 1 Cu": 9, "Al to 2 Al": 7, "Al to 1 Al": 7, "no bond to the slab": 3, "Al to 3 Al": 2, "Al to 3 Al and 1 Cu": 1}, "contacts_of_bonding_length_between_copies": {"Al–Al": 73}}, "known_errors": ["Against 9 binding energies of H, O and small molecules on Ru, Rh and Ir, derived from measurements, the mean absolute error was 0.33 eV (29% of the mean size) in rev-vdW-DF2, 0.49 (43%) in r²SCAN+rVV10, 0.33 (29%) in optB88-vdW and 0.29 (25%) in RPBE. In rev-vdW-DF2, all of them were too strong. RPBE's error is mostly that of NH₃ and two alkanes, which it binds too weakly or not at all. In rev-vdW-DF2, 7 differences between them of over 0.2 eV (0.61 on average) were 25% off, and 100% had the right sign. So rev-vdW-DF2 missed our pass mark (0.2 eV and 25%, with differences under 50% off and 85% right in sign). Trends between faces are barely tested. No measured case had a halogen, a precursor or a large ligand, or was on Mo or a compound.", "In all 26 whole reactions that were checked against tabulated enthalpies (of metal halides, carbonyls and RuO₄), all four methods put the way from the gaseous precursor to the film too far uphill, by a mean 1.6 to 1.9 eV a molecule (47% to 57% of the mean size). Their spread doesn't show this error, and how it's shared among the steps is unknown.", "That check is of clean faces. Among spectators only two values were checked, water's binding among O on Ru and CO's barrier to burning among O on Rh (with 0.44 of a layer, against the measured 0.5), and the mean absolute error was 0.18 eV (20% of the mean size) in rev-vdW-DF2, 0.33 (37%) in r²SCAN+rVV10, 0.18 (21%) in optB88-vdW and 0.27 (30%) in RPBE. These are too few for a pass.", "A lower arrangement may exist. A fragment that is no step's reactant has seldom had such a start.", "Of 161 random states and tops on covered faces, a search twice as long from another seed found one lower by over 0.1 eV for 29 (18%), by 1.12 eV at most, and only a higher one for 25. It found one for 1 of the 2 that had none.", "In 14 random cases with no spin in the narrower cells, VASP's r²SCAN+rVV10 gave the saddles' heights over their two ends within 0.008 eV of this program's on average (1.0% of their mean size), and 0.04 eV at worst."], "search": "The learned potential PET-MAD relaxed 112 starts, and then 96 changes to the lowest. The starts brought the free molecule down onto the layer, and as that could bond its centre to the surface, 72 more were docked. Another learned potential relaxed the lowest again, with more starts. DFT relaxed 4 of the proposed structures.", "reaction": "Al(N(CH3)2)3(g) → Al(N(CH3)2)3*", "its_energy_eV": {"covered": {"rev-vdW-DF2": -2.61, "r²SCAN+rVV10": -2.84, "optB88-vdW": -2.8, "RPBE": -1.02, "range": "1.82 eV, 79% of their mean size (0.23 eV without RPBE)", "signs": "agree"}, "clean": {"rev-vdW-DF2": -2.69, "r²SCAN+rVV10": -2.92, "optB88-vdW": -2.8, "RPBE": -1.07}}, "rise_from_the_clean_face_eV": {"rev-vdW-DF2": 0.07, "r²SCAN+rVV10": 0.08, "optB88-vdW": 0.0, "RPBE": 0.05, "range": "0.08 eV, of values near zero (0.08 eV without RPBE)", "signs": "too near zero to tell"}, "in_rev-vdW-DF2": {"bonded": "Al to 2 Al; N to 1 Al (×2)", "bonded_on_the_clean_face": "Al to 3 Al; N to 1 Al (×2)", "bonds_to_the_slab_Å": {"Al1–Al(l)": [2.57, 3.16], "N15–Al(l)": [1.98], "N24–Al(l)": [2.0]}, "own_bonds_Å": {"Al1–N6": 1.82, "C2–N6": 1.45, "N6–C7": 1.45, "Al1–N15": 2.02, "C11–N15": 1.49, "N15–C16": 1.49, "Al1–N24": 2.01, "C20–N24": 1.49, "N24–C25": 1.49}, "bader_charge_e": "not given, as its basins were doubtful", "work_function_eV": {"the_layer_alone": 4.29, "with_it": 3.69}, "structure_Å": "Al1 0.00 0.00 4.93; C2 2.36 -0.53 6.50; H3 2.78 -0.59 5.48; H4 2.88 0.30 7.03; H5 2.64 -1.47 7.03; N6 0.93 -0.34 6.46; C7 0.37 -0.28 7.79; H8 0.55 -1.22 8.37; H9 -0.72 -0.13 7.77; H10 0.80 0.55 8.40; C11 0.76 2.63 5.60; H12 0.83 2.36 6.66; H13 0.67 3.73 5.51; H14 1.68 2.31 5.10; N15 -0.42 1.97 4.96; C16 -1.65 2.39 5.70; H17 -1.69 3.49 5.77; H18 -1.65 1.98 6.72; H19 -2.55 2.05 5.17; C20 -2.81 -0.82 5.57; H21 -3.26 0.02 5.02; H22 -3.55 -1.64 5.59; H23 -2.62 -0.51 6.61; N24 -1.56 -1.26 4.91; C25 -1.11 -2.54 5.55; H26 -1.88 -3.32 5.40; H27 -0.17 -2.87 5.10; H28 -0.95 -2.40 6.63; Al(l) 1.23 -0.38 2.71; Al(l) -0.50 2.50 3.06; Al(l) -1.90 -1.65 2.97"}, "doubts": ["Some of these results are doubtful; see the notes after them."], "notes_on_the_results": {"doubts": ["In rev-vdW-DF2 1 of 4 starts of Al(N(CH3)2)3* didn't stay as they were. The lowest of those moved an atom of the surface by 1.7 Å, 0.21 eV above the given state."]}, "run_times": ["a search for a fragment's layers with the learned potential PET-MAD (140 atoms): 4,751 s on 16 vCPUs (AMD EPYC).", "anneals by molecular dynamics, and relaxations with a learned potential, and not DFT (139 atoms): 157 s on one shared H100.", "relaxations with a learned potential, and not DFT, 2 runs (139 to 167 atoms): 3 to 72 s each on one shared H100.", "rev-vdW-DF2 relaxation of a slab in our DFT code, 9 runs (139 to 167 atoms): 76 to 696 s each on 16 vCPUs (AMD EPYC, Intel Xeon).", "rev-vdW-DF2 single point on a slab in our DFT code, with a search for lower electronic states, 2 runs (139 atoms): 48 to 547 s each on 16 vCPUs (AMD EPYC, Intel Xeon).", "a search for a fragment's poses with the learned potential PET-MAD (167 atoms): 2,456 s on 16 vCPUs (AMD EPYC).", "a run of our DFT code that needed more memory, 2 runs (139 to 167 atoms): 343 to 433 s each on 16 vCPUs (AMD EPYC, Intel Xeon).", "rev-vdW-DF2 single point on a slab in our DFT code, with a search for lower electronic states, 2 runs (139 to 167 atoms): 211 to 610 s each on 32 vCPUs (Intel Xeon).", "r²SCAN+rVV10 single point on a slab in our DFT code, with a search for lower electronic states, 2 runs (139 to 167 atoms): 270 to 388 s each on 16 vCPUs (AMD EPYC, Intel Xeon).", "optB88-vdW single point on a slab in our DFT code, with a search for lower electronic states, 2 runs (139 to 167 atoms): 80 to 151 s each on 16 vCPUs (AMD EPYC, Intel Xeon).", "RPBE single point on a slab in our DFT code, with a search for lower electronic states, 2 runs (139 to 167 atoms): 118 to 186 s each on 16 vCPUs (Intel Xeon).", "rev-vdW-DF2 force constants of an adsorbate by finite differences in our DFT code, 5 runs (167 atoms): 657 to 3,680 s each on 16 vCPUs (AMD EPYC, Intel Xeon)."]}